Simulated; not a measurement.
{"title": "Cl₂ breaking the last Si–Ge back bond of (*Ge)SiCl₃, on Si(100)-(2×1), with one Cl on each dimer atom (after 2 Cl₂)", "sort": "cleavage of the last back bond", "process": "chemical etching, by neutral molecules or atoms in a vacuum, with no ions, light or solvent", "equation": "(*Ge)SiCl₃ + Cl₂(g) → *GeCl + SiCl₄(g)", "notation": "A star marks an atom that is bound to the rest of the solid, a dot a dangling bond, and (g) one molecule or atom in the gas.", "surface": "Si(100)-(2×1), with one Cl on each dimer atom. Ge took the place of two of the Si atoms that bind the reacting atom to the solid. The surface had already been through (*Ge)₂(*SiCl)SiCl + Cl₂(g) → (*Ge)₂SiCl₂ + *SiCl₂. Then came (*Ge)₂SiCl₂ + Cl₂(g) → (*Ge)SiCl₃ + *GeCl. Each earlier step gave the lowest such product that a search found, whatever its barrier.", "molecules": ["Cl₂, chlorine"], "series": [{"series": "A molecule breaks one of a surface atom's bonds (the proton's relay: none; the surface: Si(100)-(2×1), with one Cl on each dimer atom; the site: 1; the bond: to *Ge (a back bond); the atom's end groups: Cl₃; the atom's bonds to the solid: 1; the earlier steps: 2 × Cl₂; the atom's replaced neighbours: 2 Ge)", "what_changes": "the etchant", "here": "Cl₂"}, {"series": "A molecule breaks one of a surface atom's bonds (the etchant: Cl₂; the proton's relay: none; the surface: Si(100)-(2×1), with one Cl on each dimer atom; the site: 1; the atom's end groups: Cl₃; the atom's bonds to the solid: 1; the earlier steps: 2 × Cl₂; the kind of bond: one to the solid)", "what_changes": "the atom's replaced neighbours", "here": "2 Ge, bond to *Ge (a back bond)"}, {"series": "A molecule breaks one of a surface atom's bonds (the etchant: Cl₂; the proton's relay: none; the surface: Si(100)-(2×1), with one Cl on each dimer atom; the site: 1; the atom's end groups at first: Cl; the atom's replaced neighbours: 2 Ge; the kind of bond: one to the solid; the earlier steps' gas: Cl₂)", "what_changes": "the number of earlier steps on that atom, and where an atom has unlike bonds the one that breaks", "here": "2, (*Ge)SiCl₃, bond to *Ge (a back bond)"}, {"series": "A molecule breaks one of a surface atom's bonds (the etchant: X₂; the proton's relay: none; the surface: Si(100)-(2×1), with one X on each dimer atom; the site: 1; the bond: to *Ge (a back bond); the atom's end groups: X₃; the atom's bonds to the solid: 1; the earlier steps: 2 × X₂; the atom's replaced neighbours: 2 Ge)", "what_changes": "the halogen X", "here": "Cl"}], "method": {"slab": "The slab was cut from the bulk crystal, with 7 atomic layers and an H-capped back. The lowest 2 layers and their H are held. For this record DFT relaxed all but the 32 held atoms of the slab's 84 (Ge₂Si₅₄H₁₆Cl₁₂), in a periodic cell of 10.87 by 10.87 Å at 90° (1.18 nm²) that is 25 Å high.", "dft": "Plane-wave PAW DFT, with a cutoff of 510 eV (around which the plane waves fade out), a 2×2 mesh of k-points shifted from Γ by 0.5 and 0.5 of a step, Gaussian smearing of 0.01 eV and a dipole correction. Each gas is one molecule in a box, at the same cutoff. Structures were converged on r²SCAN+rVV10's own forces, to 0.03 eV/Å unless a doubt says otherwise, by our optimiser, in which a learned potential only chooses the next point. Each energy is then a single point with a search for lower electronic states, magnetic ones included. The values in HSE06-D3(BJ), rev-vdW-DF2, RPBE and ωB97M-V are such single points on r²SCAN+rVV10's structures, and not those methods' own minima or saddles. RPBE has no dispersion term, so can put a state that dispersion binds, as it does a large adsorbed molecule, far too high.", "search": "Paths were searched with the potential PET-MAD (PET-MAD-S 1.6, learned from r²SCAN without spin), with D3(BJ) added. From 1 choice of reacting atoms it relaxed 80 poses with the bonds half made, tried to climb from 16 of them to saddles, and drove the bonds from 26 other starts, and found 0 paths. A path, or another reaction altogether, may exist. Beside those counts, a second search from 40 new starts, with another learned potential, offered DFT no further path. Paths that begin after some other reaction were refused. That was so for 6 of the first search's tries, so another reaction may come first. The lowest product was also sought by a second search, from new starts. A further try sought open lines along which to lead the etchant to the bond, but none looked promising in PET-MAD, so DFT followed none.", "zero_point_terms": "They are harmonic, from the vibrations of 11 atoms at and around the reacting bonds, with all the others held.", "warnings": "The optimiser's points go through the program's interface for dynamics, which can warn of a trajectory's energy whenever the search jumps to an unrelated structure. A real change of electronic state at a given structure shows against its single point, and is then listed as a doubt."}, "known_errors": ["Where 17 saddles from the same search were set against experiments, mostly for small molecules on silicon and metals, r²SCAN+rVV10's energy from the gas was off by 0.38 eV on average (70% of their mean size), and too low in 16. Against seven measured activation energies of eliminations from silanes, halodisilanes and germanes in the gas, r²SCAN+rVV10 with zero-point terms was off by 0.18 eV on average (8%), and missed our mark on the changes between like reactions (0.28 eV off, or about 100% of their mean size). On those molecules ωB97M-V (7%) and CCSD(T) (5%) met our marks. The highest step of one atom's removal didn't predict the measured activation energies of eight whole etches of Si and SiO₂, and missed our mark. Three of those, all by halogens or their atoms, had a stage for which no path to a stable product was found, and the other five were off by 0.8 eV on average (about 80%).", "In a random 44 steps with a whole barrier, a harder search from another seed moved that by a mean 0.04 eV (3%), and lowered no highest saddle by over 0.05 eV, but in two it found only a barrier 0.3 or 0.5 eV (5 or 48%) higher. Of eight with a partial or stray path, it lowered one by 1.05 eV (75% of those barriers' mean). Of 11 with no barrier, it gave a saddle in one. ", "Energies are electronic ones, extrapolated to no smearing, with no zero-point, thermal or entropy terms and no spin–orbit coupling. They hold for this slab and coverage, and the slab's size wasn't varied for this case.", "A surface that earlier steps prepared may not be in its lowest form. ", "The earlier steps leave the group in a pit, where its neighbours' new atoms can press on it, and its leaving relieves that strain. "], "doubts": ["In this step both of the molecule's halves form new bonds. A step in which one atom is taken and the rest escapes as a radical wasn't searched, and may be easier.", "Some of these results are doubtful; see the notes after them."], "reacting_bonds": {"mechanism_searched": "The reacting Si atom gains Cl, and the Ge atom from which it parts gains Cl.", "where_the_product's_search_began": "directly", "bonds_to_form": ["Si49–Cl85", "Ge41–Cl86"], "bonds_to_break": ["Cl85–Cl86", "Si49–Ge41"]}, "outcome": "No path for this step was found, so the barrier is unknown. The search ended thus: “The search with the potential found no path.” The product is the lowest that a separate search with the potential found, relaxed by DFT.", "values": [{"quantity": "barrier", "definition": "No path was found.", "eV": null}, {"quantity": "reaction energy", "definition": "The energy of the products apart less that of the reactants apart. It's negative where the step releases energy.", "eV": {"r²SCAN+rVV10": -4.07, "HSE06-D3(BJ)": -3.74, "rev-vdW-DF2": -3.67, "RPBE": -4.79, "ωB97M-V": -3.82}, "agreement": "The slab's 4 methods with dispersion agree on the sign, and span 0.40 eV, or 10% of r²SCAN+rVV10's value. RPBE, without dispersion, has the same sign as r²SCAN+rVV10.", "zero_point_term_to_add_eV": {"r²SCAN+rVV10": 0.03}}], "states": {"about": "All of these are r²SCAN+rVV10's, unless a key names another method. An atom's number is its place in the cell, and a bonded neighbour is any atom within about 1.3 times the sum of the covalent radii, which at a saddle can be a mere contact. Bader's charges are left out where their basins were doubtful, and on a slab with covalent bonds between like atoms, where their signs can mislead. Löwdin's are on another scale, and are too positive by the electrons that their orbitals miss, as their mean shows. A slab's gap and edges are those of the whole thin slab at its k-points, surface states and underside included, so they aren't the material's own. Those points omit Γ, so they can overstate even the slab's gap, and serve only to compare states. Where a molecule has no bound empty level, its LUMO is a state of its box. The dipole is the whole cell's, and is positive where its positive end is on top.", "in_order": [{"state": "the surface before the step", "is": "a minimum", "lengths_Å": {"Si49–Ge41": 2.53}, "bonded_neighbours_Å": {"Ge41": "Si50 2.42, Si37 2.46, Si34 2.49, Si49 2.53", "Si49": "Cl73 2.06, Cl83 2.07, Cl81 2.08, Ge41 2.53"}, "loewdin_charges_e": {"Ge41": -0.08, "Si49": 0.87, "mean of all atoms": 0.04}, "gap_eV": {"r²SCAN+rVV10": 1.63, "HSE06-D3(BJ)": 2.08}, "band_edges_from_the_vacuum_eV": {"r²SCAN+rVV10": {"highest_filled": -6.35, "lowest_empty": -4.72}, "HSE06-D3(BJ)": {"highest_filled": -6.68, "lowest_empty": -4.59}}, "dipole_e_Å": -0.75}, {"state": "the arriving gas", "is": "a molecule of Cl₂", "lengths_Å": {"Cl85–Cl86": 1.99}, "bonded_neighbours_Å": {"Cl85": "Cl86 1.99", "Cl86": "Cl85 1.99"}, "loewdin_charges_e": {"Cl85": 0.05, "Cl86": 0.05, "mean of all atoms": 0.05}, "homo_lumo_gap_eV": {"r²SCAN+rVV10": 3.47, "HSE06-D3(BJ)": 4.75}}, {"state": "the surface after the step", "is": "a minimum", "lengths_Å": {"Ge41–Cl86": 2.2}, "bonded_neighbours_Å": {"Ge41": "Cl86 2.20, Si50 2.38, Si34 2.39, Si37 2.46", "Cl86": "Ge41 2.20"}, "loewdin_charges_e": {"Ge41": 0.2, "Cl86": -0.22, "mean of all atoms": 0.04}, "gap_eV": {"r²SCAN+rVV10": 1.4, "HSE06-D3(BJ)": 1.85}, "band_edges_from_the_vacuum_eV": {"r²SCAN+rVV10": {"highest_filled": -6.11, "lowest_empty": -4.71}, "HSE06-D3(BJ)": {"highest_filled": -6.44, "lowest_empty": -4.59}}, "dipole_e_Å": -0.72}, {"state": "the leaving gas", "is": "a molecule of SiCl₄", "lengths_Å": {"Si49–Cl85": 2.02}, "bonded_neighbours_Å": {"Si49": "Cl73 2.02, Cl85 2.02, Cl83 2.02, Cl81 2.02", "Cl85": "Si49 2.02"}, "loewdin_charges_e": {"Si49": 1.19, "Cl85": -0.2, "mean of all atoms": 0.08}, "homo_lumo_gap_eV": {"r²SCAN+rVV10": 7.08, "HSE06-D3(BJ)": 7.89}}]}, "structures": {"about": "Positions in Å of the reacting groups and the atoms that hold them, with the vacuum along +z. The minima and saddles are r²SCAN+rVV10's. The slab is periodic in its plane, so two bonded atoms may be printed a cell apart.", "the surface before the step": "Si34 2.77 8.10 12.62; Si37 5.39 5.46 12.43; Ge41 4.22 6.78 14.15; Si49 3.52 6.24 16.52; Si50 6.24 7.77 15.04; Cl73 3.12 8.24 16.81; Cl81 5.35 5.72 17.37; Cl83 2.27 5.44 17.97", "the surface after the step": "Si34 2.75 8.22 12.35; Si37 5.36 5.38 12.38; Ge41 4.27 7.07 13.79; Si50 6.22 7.70 15.00; Cl86 3.02 7.27 15.59"}, "notes_on_the_results": {"doubts": ["The layer is crowded, with a Cl of the reacting atom 3.07 Å from another atom's, and the energies include that strain or its relief."]}, "run_times": ["r²SCAN+rVV10 relaxation, with the learned potential PET-MAD choosing the steps, 15 runs (80 to 86 atoms): 26 to 121 s each on 16 vCPUs (AMD EPYC, Intel Xeon).", "r²SCAN+rVV10 single point, with a search for lower electronic states, 21 runs (80 to 86 atoms): 52 to 521 s each on 16 vCPUs (AMD EPYC, Intel Xeon).", "search for the lowest product with the learned potential PET-MAD and D3(BJ), 3 runs (82 to 86 atoms): 159 to 231 s each on 16 vCPUs (AMD EPYC, Intel Xeon).", "r²SCAN+rVV10 relaxation of a molecule in the DFT code, with the learned potential PET-MAD choosing the steps, 3 runs (2 to 5 atoms): 10 to 20 s each on 8 vCPUs (AMD EPYC).", "r²SCAN+rVV10 single point of a molecule in the DFT code, with a search for lower electronic states, 3 runs (2 to 5 atoms): 13 to 38 s each on 8 vCPUs (AMD EPYC).", "relaxations with the learned potential PET-MAD and D3(BJ) (84 atoms): 232 s on 8 vCPUs (AMD EPYC).", "search for the step's paths with the learned potential PET-MAD and D3(BJ), 2 runs (86 atoms): 3,387 to 5,144 s each on 16 vCPUs (AMD EPYC).", "starts for a second search with the learned potential PET-MAD and D3(BJ), 2 runs (86 atoms): 330 to 530 s each on 8 vCPUs (AMD EPYC).", "searches for saddles and their ends with a learned potential, and not DFT, 2 runs (86 atoms): 45 to 459 s each on one shared H100.", "first guesses at the step's saddles with the learned potential PET-MAD and D3(BJ) (86 atoms): 374 s on 16 vCPUs (AMD EPYC).", "relaxations with a learned potential, and not DFT (81 atoms): 25 s on one shared H100.", "checks of the proposed structures with the learned potential PET-MAD and D3(BJ) (86 atoms): 37 s on 8 vCPUs (AMD EPYC).", "rev-vdW-DF2 single point of a molecule in the DFT code, with a search for lower electronic states, 2 runs (2 to 5 atoms): 9 to 12 s each on 8 vCPUs (AMD EPYC).", "RPBE single point of a molecule in the DFT code, with a search for lower electronic states, 2 runs (2 to 5 atoms): 5 to 7 s each on 8 vCPUs (AMD EPYC).", "HSE06-D3(BJ) single point of a molecule in the DFT code, with a search for lower electronic states, 2 runs (2 to 5 atoms): 9 to 13 s each on 8 vCPUs (AMD EPYC).", "ωB97M-V single point of a molecule in the DFT code, with a search for lower electronic states, 2 runs (2 to 5 atoms): 19 to 57 s each on 8 vCPUs (AMD EPYC).", "rev-vdW-DF2 single point, with a search for lower electronic states, 3 runs (81 to 84 atoms): 49 to 76 s each on 16 vCPUs (AMD EPYC, Intel Xeon).", "RPBE single point, with a search for lower electronic states, 3 runs (81 to 84 atoms): 42 to 62 s each on 16 vCPUs (AMD EPYC, Intel Xeon).", "HSE06-D3(BJ) single point, with a search for lower electronic states, 3 runs (81 to 84 atoms): 14 to 15 s each on one H200.", "ωB97M-V single point, with a search for lower electronic states, 2 runs (81 to 84 atoms): 30 to 34 s each on one H200.", "r²SCAN+rVV10 force constants by finite differences in the DFT code, 6 runs (81 to 86 atoms): 441 to 3,174 s each on 16 vCPUs (AMD EPYC 9755, Intel Xeon 6975P-C).", "r²SCAN+rVV10 force constants by finite differences in the DFT code, 2 runs (2 to 5 atoms): 23 to 55 s each on 8 vCPUs (AMD EPYC).", "r²SCAN+rVV10 search for saddles and their ends in the DFT code, with the learned potential PET-MAD choosing the steps, 2 runs (86 atoms): 2,560 to 4,143 s each on 16 vCPUs (AMD EPYC).", "rev-vdW-DF2 single points on 3 structures in the DFT code, with a search for lower electronic states (86 atoms): 238 s on 16 vCPUs (AMD EPYC).", "RPBE single points on 3 structures in the DFT code, with a search for lower electronic states (86 atoms): 414 s on 16 vCPUs (Intel Xeon).", "HSE06-D3(BJ) single points on 3 structures in the DFT code, with a search for lower electronic states (86 atoms): 2,145 s on 16 vCPUs (Intel Xeon).", "search for open lines to the bond with the learned potential PET-MAD and D3(BJ) (86 atoms): 449 s on 16 vCPUs (AMD EPYC)."]}